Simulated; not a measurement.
{"formula": "NaCuZrS3", "space_group": "Cmcm", "property": "point defect", "of": {"defect": "Cu on Zr's site"}, "method": {"name": "DD-RSH-CAM supercell at one k-point, with the atoms held where r²SCAN left them after a search in PBEsol, and corrected for its size", "program": "VASP 6.6.1, with our DFT code for the band gap and the permittivities, and pydefect 0.10.1 for the correction"}, "notes": ["Charges from +3 to −3 were calculated, in a supercell of 60 atoms whose images lie 9.8 Å apart. There, at one mean-value k-point, away from Γ, VASP relaxed 25 defect structures with PBEsol, and then, with r²SCAN, the best at each charge that the defect held. A relaxation stops, often at its first step in the second functional, once it is predicted to gain under 4 meV more in the first or 8 meV in the second, and that gain is counted. One that runs out of steps may have up to 50 meV left. The size correction (after Kumagai and Oba) uses a static permittivity of 10 to 69 by axis.", "Each charge's spin was chosen at a k-point that splits degenerate levels, and in PBEsol unless another came close there, so a higher one may be the true one. Only the nearest neighbours are listed, so longer bonds may be left out.", "The remaining notes are on the crystal's structure and ground state.", "r²SCAN puts Cu's and Ag's filled d levels too high, so such a compound's gap is typically 0.6 to 1.1 eV too narrow, and can close."], "caution": "Some of these results are doubtful; see the notes after them.", "values": {"host_band_gap_eV": 1.74, "stable_charges": null, "transition_levels": [{"charges": "-2/-3", "above_valence_band_eV": 1.68, "below_conduction_band_eV": 0.06}]}, "structure": {"cell": {"a": 3.704, "b": 12.969, "c": 9.782}, "sites": [["Na", "4c", 0, 0.2501, 0.25], ["Cu", "4c", 0, 0.5302, 0.25], ["Zr", "4a", 0, 0, 0], ["S", "4c", 0, 0.9229, 0.25], ["S", "8f", 0, 0.3693, 0.5604]], "relaxed_in": "r²SCAN", "starting_structure": "a calculated one from the Materials Project"}, "ground_state": {"method": "r²SCAN", "program": "our DFT code", "energy_above_hull_meV_per_atom": 0, "magnetic_order": "none"}, "notes_on_the_results": {"notes": ["VASP then ran DD-RSH-CAM on six of the defect's structures and on the perfect cell, with the atoms held. Those are the states that were stable in r²SCAN or might become so, with any other spin that lay lowest in PBEsol but that neither of the two could hold, and the hybrid hasn't tested any other charge. The valence-band top is the perfect cell's highest level, moved by r²SCAN's step from its k-point to the true top, and the gap of 1.7 eV is DD-RSH-CAM's by our DFT code. DD-RSH-CAM's share of exact exchange falls from 100% at short range to 13% at long range, which is the inverse of the crystal's electronic permittivity, and is half way between at 0.4 Å. Where a band edge is made of d levels whose shell isn't full, DD-RSH-CAM's gap can be far too wide: by 1 to 3 eV in the monoxides from MnO to NiO (Liu et al., 2020, J. Phys.: Condens. Matter 32, 015502). In our tests it is 0.7 eV too wide in TiO₂, whose shell is empty, and in LiCoO₂, whose cobalt has no moment, it is 6.5 eV where HSE06 gives 4.2. In our tests DD-RSH-CAM gives Cu₂O its measured gap, but makes those of CuCl, CuBr and CuI 0.5 to 0.8 eV too wide.", "A charge of +1 isn't counted, since its last carriers may belong to the host, and stay near the defect only in so small a cell. But it may be a real state of the defect.", "As the Fermi level rises through the gap, the defect's charge seems to go from +1 to −2, then −3. (+1/−2) isn't settled: at a charge of −1, a further hole may well be held like the one before it, but this method can't show by how much. Whatever that state's energy, the charges 0 and −2 cross 0.11 eV above the valence-band top and 1.63 eV below the conduction-band bottom. The charge of +1 may not be stable at all, since the state at a charge of −1 may lie lower. (−2/−3) lies 1.68 eV above the valence-band top and 0.06 eV below the conduction-band bottom.", "Counting from the valence-band top, the study from r²SCAN's energies, in HSE06's gap of 1.4 eV, has (0/−1) not settled; (−1/−2) at 0.51 eV; (−2/−3) at 0.81 eV. That puts (−1/−2) 0.89 eV and (−2/−3) 0.59 eV below HSE06's conduction-band bottom.", "At a charge of −3, it has 3 S at 2.24 to 2.32 Å and 2 Cu at 2.49 to 3.06 Å, where Zr had 6 S at 2.58 to 2.64 Å and 4 Cu at 3.09 Å (of which 2 Cu are now 3.42 to 3.97 Å away and 3 S are now 3.34 to 3.48 Å away), and lies 1.0 Å off the site. At a charge of −2, with one unpaired electron and 81% of the atoms' spin on one Cu, it has 6 S at 2.48 to 2.76 Å and 4 Cu at 3.12 Å, where Zr had 6 S at 2.58 to 2.64 Å and 4 Cu at 3.09 Å. At a charge of +1, with two unpaired electrons and 90% of the atoms' spin on four Cu, it has 6 S at 2.34 to 2.78 Å and 4 Cu at 3.09 Å, where Zr had 6 S at 2.58 to 2.64 Å and 4 Cu at 3.09 Å.", "In DD-RSH-CAM some of the charge is in a band at a charge of +2, so that state is left out.", "At a charge of +1, DD-RSH-CAM leaves a force of 1.5 eV/Å, net of any in the perfect cell, on an atom, so that state might gain up to some tenths of an eV by relaxing.", "Where Cu has a partly filled d or f shell, its levels are less sure, since its structures and spins come from semilocal functionals, and a hybrid too can misplace such a shell. That near the conduction-band bottom, and at so high a charge, (−2/−3) may not lie in the gap at all, given the error of the correction for the cell's size.", "These further numbers aren't settled. By DD-RSH-CAM's own states, at +2, +1, 0, −1, −2 and −3, (−1/−2) lies 0.40 eV inside the valence band, and (+1/−2) lies 0.41 eV above the valence-band top."], "on_the_method": {"known_error": "This sort of defect wasn't checked systematically, but donors' levels deeper than 0.1 eV were 0.4 eV from measured ones on average, and anion vacancies' 0.2 eV."}}, "run_times": {"this_property": ["Our DFT code, r²SCAN DFPT permittivity and Born charges with their ground state (12 atoms, 120 k-points, 675-point k-mesh for the density and further k-points of its own for the field's response): 1.8 min on 16 vCPUs (AMD EPYC).", "Our DFT code, RPA@r²SCAN dielectric matrix at one q-point with its ground state (12 atoms, 3 k-points, 980 empty bands, 150 eV screening cutoff): 13 s on 16 vCPUs (AMD EPYC).", "Our DFT code, DD-RSH-CAM single point (12 atoms, 96 k-points): 2.3 min on 16 vCPUs (AMD EPYC).", "Our DFT code, DD-RSH-CAM's screened stand-in single point with band energies (12 atoms, 96 k-points, bands at 1 k-point): 2.1 min on 16 vCPUs (AMD EPYC).", "Our DFT code, r²SCAN single point (12 atoms, 48 k-points): 5 s on 4 vCPUs (AMD EPYC).", "Our DFT code, HSE06 single point with band energies (12 atoms, 96 k-points, bands at 1 k-point): 95 s on 16 vCPUs (AMD EPYC).", "Our DFT code, r²SCAN single point with band energies (12 atoms, 96 k-points, bands at 4 k-points): 12 s on 4 vCPUs (AMD EPYC).", "Our DFT code, r²SCAN DFPT Γ-point phonons, permittivity and Born charges with their ground state (12 atoms, 120 k-points, 675-point k-mesh for the density and further k-points of its own for the field's response): 2.2 min on 16 vCPUs (AMD EPYC).", "pydefect, finite-size charge corrections, 35 runs: 2 to 4 s each on 4 vCPUs (AMD EPYC), summing to 1.8 min.", "Its runs, timed or not, include those on the perfect crystal, and the semilocal search for the defect's structures."]}}